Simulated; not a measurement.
{"formula": "Ti5Si3", "space_group": "P6_3/mcm", "property": "relaxed structure and ground state", "method": {"name": "PBE0", "program": "dft", "in_general": "The crystal is relaxed with density functional theory in a plane-wave PAW code, using PBE0, a hybrid functional with a quarter of exact exchange, with spin. DFT starts from a learned potential's guess (PET-MAD or PET-OMat) where that lies near the starting structure, and from the starting structure too where the guess goes far. A few collinear magnetic orders are tried wherever a moment survives, and the relaxation keeps the starting symmetry unless such an order lowers it. All this is at 0 K, for perfectly ordered crystals, without zero-point energy, spin–orbit coupling, a Hubbard U or long-range dispersion forces. Here r²SCAN relaxes each crystal first and searches its magnetic orders. PBE0 then relaxes it again on a coarser k-mesh, and its energy is corrected to the usual mesh by the change that r²SCAN shows between the two. In HSE06, where we tested it, that leaves an error of about 2 meV per atom in an insulator, and up to 20 in a metal. Where both functionals give a crystal no moments and a gap of over 0.15 eV, and r²SCAN shows that the coarser mesh displaces its structure, that is corrected in the same way."}, "notes": ["PBE0 began from r²SCAN's result, and ran on a coarser k-mesh. Its energy is corrected to the usual mesh by the change that r²SCAN shows between the two, which in a metal leaves it uncertain by 5 to 20 meV per atom."], "structure": {"cell": {"a": 7.406, "c": 5.09}, "sites": [["Ti", "4d", "1/3", "2/3", 0], ["Ti", "6g", 0.2505, 0, 0.25], ["Si", "6g", 0.6078, 0, 0.25]], "relaxed_in": "PBE0", "starting_structure": "a measured one from the Crystallography Open Database", "before_relaxation": {"space_group": "P6_3/mcm", "cell": {"a": 7.465, "c": 5.162}, "sites": [["Ti", "4d", "1/3", "2/3", 0], ["Ti", "6g", 0.23, 0, 0.25], ["Si", "6g", 0.6, 0, 0.25]]}}, "values": {"volume_Å3_per_atom": 15.11, "density_g_per_cm3": 4.45, "band_gap_eV": 0.0, "magnetic_order": "none"}, "measured": ["Measured at an unlisted temperature: a = 7.465 Å and c = 5.162 Å (Journal of Metals 3, 772, 1951; COD 1541130). The relaxed volume is 3.0% smaller. In the measured cell, the relaxed fractional coordinates put every atom within 0.16 Å of its measured place."], "notes_on_the_results": {"notes": ["Relaxed Ti₅Si₃: space group P6_3/mcm, 16 atoms in the primitive cell, 15.11 Å³ per atom, 4.45 g/cm³", "Neighbours: Ti1 has 8 Ti (2 at 2.54 and 6 at 3.10 Å) and 6 Si at 2.61 Å. Ti2 has 5 Si (2 at 2.55, 1 at 2.65 and 2 at 2.75 Å) and 10 Ti (4 at 3.10, 4 at 3.15 and 2 at 3.21 Å). Si has 9 Ti at 2.55 to 2.75 Å. The shortest Si–Si distance is 3.00 Å.", "Formation energy: −0.846 eV per atom, from ω-Ti (space group P6/mmm; PBE0 puts this form 12 meV per atom lower than hcp Ti) and Si (space group Fd-3m).", "Magnetism: no moments. No lower state with moments came from a search in r²SCAN, or from a start with high spins in PBE0.", "r²SCAN had relaxed the crystal to 15.33 Å³ per atom.", "Band gap (PBE0): none, so it is a metal."]}, "run_times": {"this_calculation": ["r²SCAN single point, 12 runs (16 atoms): from 6 s (175 k-points, light settings) to 49 s (175 k-points, spin-polarised, light settings) on 4 vCPUs, summing to 3.2 min.", "r²SCAN single point, 3 runs (spin-polarised, light settings): from 6 s (16 atoms, 175 k-points) to 2.1 min (32 atoms, 126 k-points) on 16 vCPUs, summing to 3.1 min.", "r²SCAN relaxation, 2 runs (16 atoms): 7 s (200 k-points, 6 steps) and 13 s (490 k-points, 4 steps) on 16 vCPUs (AMD EPYC).", "PBE0 single point, 3 runs (16 atoms, 80 k-points): from 86 s to 8.0 min (spin-polarised) on 16 vCPUs, summing to 13 min.", "PBE0 relaxation (16 atoms, 80 k-points, 4 steps): 3.1 min on 16 vCPUs (AMD EPYC).", "Together these used 5.4 vCPU-hours."]}}